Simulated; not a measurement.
{"formula": "Mg3Rh", "space_group": "Pmmn", "property": "orbital make-up of the electronic states", "method": {"name": "r²SCAN, with Löwdin's projections of the states", "program": "our DFT code", "known_error": "In our tests on 61 crystals, our DFT code and VASP agreed within 0.05 eV on a centre and 1 point on a share nine times in ten, but another choice of orbitals often changes a share by 10 to 60% of itself, and typically moves a centre by 0.1 eV, or by 0.3 for an early metal's d and 0.7 for a metal's p."}, "notes": ["Our DFT code projects the states on free atoms' orbitals, made orthogonal by Löwdin's method, and our own script averages over energy, so counts and shares are approximate.", "A shell's centre is the mean energy of the middle 80% of its filled states, over all its element's atoms, and its marks are the means around their 10% and 90% points. Its count includes its share of the bonds, so a formally empty shell has one too.", "Energies are from the Fermi level, and states are counted down to −12 eV. A shell may have gaps between its marks, so its centre is a mean and needn't be a level. Weight in a distant band can pull a mark far out, and the centre too.", "Densities of states are of both spins, and are converged to about 5%, except beside narrow peaks and in dips. Those at the Fermi level are averaged over about 0.1 eV, so beside a steep edge they take in its tail."], "caution": "Some of these results are doubtful; see the notes after them.", "values": {"filled_shells": {"Rh 4d": {"electrons_per_atom": 9.0, "centre_eV": -2.07, "lower_mark_eV": -3.2, "upper_mark_eV": -1.2}}, "states_at_the_fermi_level_per_eV_per_atom": 0.4, "mean_states_per_eV_per_atom_in_ranges_from_the_fermi_level": {"−1.5 to 0 eV": 0.47, "−0.3 to 0 eV": 0.42, "0 to 0.3 eV": 0.4, "0 to 1.5 eV": 0.36}, "shares_at_the_fermi_level_percent": {"Rh 4d": 31, "the rest": 69}, "states_at_the_fermi_level_per_eV_per_atom_of_its_element": {"Rh 4d": 0.49}}, "structure": {"origin_choice": 2, "cell": {"a": 4.647, "b": 5.802, "c": 5.146}, "sites": [["Mg", "2a", 0.25, 0.25, 0.1315], ["Mg", "4e", 0.25, 0.5012, 0.6664], ["Rh", "2b", 0.25, 0.75, 0.1772]], "relaxed_in": "r²SCAN", "starting_structure": "a calculated one from the Open Quantum Materials Database"}, "ground_state": {"method": "r²SCAN", "program": "our DFT code", "energy_above_hull_meV_per_atom": 36, "magnetic_order": "none"}, "notes_on_the_results": {"notes": ["Within 1.5 eV of the Fermi level the density of states, per eV and atom and averaged over about 0.1 eV, is highest (1.12) at the lower end of that range. Within 1.5 eV of the Fermi level it is lowest (0.30) at +1.25 eV.", "The rest of the states lies in shells that aren't named, such as most elements' outer s, or in no orbital, as between the atoms. At the Fermi level it is so large that the named shells are a poor description. Most metals' empty p shells aren't projected on, so their neighbours' counts and shares take in part of that weight.", "The remaining notes are on the crystal's structure and ground state.", "Another structure of this formula, a measured one (COD 7222583) in space group P6_3cm, lies 30 meV per atom below the crystal."]}, "run_times": {"this_property": ["Our DFT code, r²SCAN single point with density of states (8 atoms, 336 k-points, 2,184-point k-mesh for the density of states): 20 s on 16 vCPUs (Intel Xeon)."]}}